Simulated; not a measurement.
{"material": "amorphous SiO₂/largely crystalline HfO₂ with an oxide layer of 50% La and 50% Nb, at 10.9×10¹⁴ cations/cm²", "family": "thinner and thicker dipole layers between amorphous silica and largely crystalline hafnia", "design": {"dopant": "La", "codopant": "Nb", "share": 50, "cations": 12}, "added_cations_1e14_per_cm2": {"La": 5.44, "Nb": 5.44}, "method": "Learned potentials made this structure. NEP89 quenched the two films, and PET-MAD relaxed them, and then, with every mass set to 25 u, melted the middle of the stack at 5000 K, held it at 3200 K for 4.5 ps, cooled it to 1400 K in 9 ps and then to 100 K, and relaxed it. r²SCAN at 500 eV (PAW, Γ point, dipole correction) then relaxed it for up to 12 steps, towards 0.12 eV/Å. Atoms tagged 0 stayed where the potentials put them, and those tagged 2 moved as one body. The undoped stacks' and crystalline oxides' values were calculated beforehand in the DFT code, with the same PAW files. A threshold shift is the vacuum step of a blank, which is the same stack with a layer of HfO₂, less this stack's. The blank's layer has as many cations as this one. What HSE06 adds to the blank is taken from a blank with eight. No cell was tested for whether bonds still join the silica to the hafnia.", "check_against_measurements": "At this dose the method failed its check. With La, Al and Y, mean shifts from the blank were 0.37 V off, where predicting no shift gives 0.29, though the three came out in the measured order. From the stack with no layer, which wasn't the check's zero, they were 0.20 V off. The measured values were interpolated or scaled from other doses, and the other elements and quantities are unchecked at this one. Measured with La alone, in other stacks: −55 mV for each 10¹⁴/cm² (Suarez-Segovia et al., IEEE Electron Device Letters), and −0.35 V from a cap of unknown dose (Sato et al., VLSI Symposium 2008). No measured shift was compared for Nb.", "limits": "There is no silicon channel, gate metal or fixed charge, and the layer was put at the interface by hand. The potentials have no explicit long-range electrostatics. PET-MAD's energies favour large dipoles more than r²SCAN's do, so it probably exaggerates differences between layers. The slab's free faces can set its gap. The melt's height is fixed by an assumed volume for each oxide, which the added thickness mostly repeats.", "note": "This is one small glass. Its step scatters from glass to glass by 0.6 to 1.2 V, depending on the layer, so only the mean of many is a prediction. A state's shares are as the DFT code divides it among the atoms, and another division would give other shares.", "zero_of_the_shifts": "The blank only adds HfO₂ to HfO₂, which should shift nothing, yet its vacuum step lies 0.41 ± 0.05 V from that of the stack with no layer, for an unknown cause. So the zero of these shifts is unsure by about that much, and those from the blank were mostly more negative than the measured ones.", "threshold_shift_of_all_cells_V": {"mean": -0.447, "standard_error": 0.075, "cells": 128, "mean_from_the_stack_with_no_layer": -0.037}, "r2SCAN": {"vacuum_step_hafnia_less_silica_eV": -1.844, "slab_gap_eV": 3.553, "highest_filled_state_shares": {"Si": 0.0, "O": 0.95, "Hf": 0.01, "La": 0.01, "Nb": 0.02}, "lowest_empty_state_shares": {"Si": 0.0, "O": 0.36, "Hf": 0.22, "La": 0.05, "Nb": 0.37}, "threshold_shift_V": 0.529, "largest_force_left_eV_per_angstrom": 0.074, "dopants": {"La": {"effective_coordination_number": 6.14, "oxygen_bond_angstrom": 2.453, "share_of_its_oxygens_on_Si": 0.28, "share_of_its_oxygens_on_Hf": 0.34}, "Nb": {"effective_coordination_number": 4.34, "oxygen_bond_angstrom": 1.906, "share_of_its_oxygens_on_Si": 0.16, "share_of_its_oxygens_on_Hf": 0.24}}, "Si_O_Si_bridges": 43, "oxygens_on_one_Si": 10, "O_O_bonds": 0}, "structure_from_the_learned_potentials": {"cell_angstrom": [10.5, 10.5, 31.0], "elements": "Si Si Si Si O Si O O O O O O O O Si O Si O O O O Si Si O Si O Si Si O Si O Si O O Si O O Si Si O Si O O O Si O Si O O O O O O O O Si O O O Si O O O O O O Si O O O Si O O O O Hf Hf Hf O O Hf O Hf O Hf O O Hf O O Hf Hf O O Hf Hf O O Hf Hf O O O O Hf O O Hf O Hf O O Hf O O O O O O O Hf O O O O Hf Hf O O O O O Hf Hf O O O O O O O O Hf Hf O La O O O Nb O O Nb La O O O Nb Nb Nb O La O La O La O O O La O O O Nb O O O O O O", "tags": "101101010100101010011001100100000010100100011100110111110010110101011110122222222111122111122121111111221112212121212212111211212211122212122222111111111111111111111111111111111111", "positions_angstrom": [[5.837, 8.6, 12.974], [0.029, 0.477, 6.144], [4.139, 1.297, 10.986], [1.313, 1.064, 9.764], [0.359, 4.674, 5.505], [9.178, 2.446, 10.883], [9.82, 3.483, 7.527], [8.419, 1.117, 11.562], [0.684, 6.24, 7.714], [4.458, 8.105, 12.138], [0.181, 1.954, 5.492], [3.672, 9.9, 7.796], [10.337, 7.445, 10.204], [10.15, 7.222, 5.516], [4.456, 3.925, 9.404], [7.643, 7.976, 5.594], [10.352, 6.146, 9.161], [6.54, 6.491, 7.392], [8.519, 3.264, 5.224], [4.7, 10.47, 10.187], [1.661, 8.634, 11.935], [5.299, 6.483, 8.403], [2.772, 0.63, 7.194], [0.688, 1.577, 13.466], [8.269, 9.998, 11.294], [7.267, 3.893, 7.446], [9.726, 9.904, 8.665], [1.627, 1.204, 18.457], [4.418, 3.445, 7.895], [9.18, 8.419, 6.02], [9.658, 9.838, 5.344], [4.358, 3.107, 6.325], [4.987, 6.878, 5.313], [2.139, 1.494, 8.423], [2.015, 4.861, 10.932], [1.559, 10.446, 6.352], [4.848, 2.672, 15.653], [0.732, 6.16, 6.084], [6.57, 6.749, 5.803], [5.341, 8.048, 8.956], [3.713, 6.039, 5.976], [9.44, 8.628, 7.639], [3.912, 6.239, 7.58], [4.803, 2.625, 10.313], [4.244, 9.234, 9.177], [2.676, 6.267, 11.577], [8.556, 4.02, 8.401], [9.779, 0.637, 7.588], [4.249, 1.531, 12.598], [9.575, 9.3, 11.936], [2.232, 6.563, 5.583], [9.305, 3.465, 12.088], [5.396, 5.279, 9.509], [6.925, 9.292, 11.91], [8.304, 3.073, 9.673], [0.118, 8.075, 11.744], [7.074, 5.351, 5.153], [8.817, 5.601, 8.724], [5.735, 4.794, 13.645], [9.993, 3.36, 5.915], [0.599, 5.081, 10.172], [2.472, 1.145, 10.927], [3.708, 4.437, 5.628], [0.633, 10.089, 9.489], [3.584, 1.677, 6.236], [8.57, 1.233, 16.855], [7.146, 3.866, 5.821], [2.965, 4.386, 9.742], [3.062, 8.385, 9.886], [8.449, 9.895, 9.668], [3.004, 7.889, 11.417], [5.812, 2.971, 5.591], [1.826, 3.317, 21.424], [0.652, 6.663, 25.794], [7.656, 6.663, 25.787], [4.155, 0.044, 24.317], [5.904, 2.709, 25.417], [7.655, 0.046, 24.318], [5.905, 4.179, 24.024], [9.407, 6.708, 23.831], [9.404, 2.708, 25.424], [9.364, 5.804, 20.08], [10.182, 7.166, 14.99], [7.04, 2.609, 21.051], [9.535, 9.714, 16.975], [5.906, 6.707, 23.831], [9.406, 4.18, 24.033], [0.296, 7.161, 19.179], [7.479, 3.74, 15.689], [4.117, 5.434, 22.167], [7.923, 9.552, 20.118], [7.655, 5.294, 24.314], [7.651, 3.856, 25.844], [9.75, 8.347, 20.53], [0.655, 5.296, 24.32], [7.749, 4.203, 20.19], [4.306, 2.11, 20.581], [10.342, 7.836, 17.45], [0.462, 4.062, 20.227], [2.528, 1.491, 21.584], [9.224, 3.652, 18.845], [4.28, 7.874, 21.431], [2.402, 1.46, 23.834], [2.404, 9.432, 24.033], [9.343, 1.42, 21.706], [2.018, 7.706, 20.107], [0.649, 0.203, 17.691], [0.653, 0.046, 24.32], [5.907, 1.456, 23.834], [5.836, 6.627, 21.684], [2.401, 6.711, 23.836], [2.257, 0.466, 19.79], [4.155, 5.295, 24.315], [9.452, 3.374, 21.364], [4.156, 6.661, 25.79], [7.372, 7.952, 21.428], [9.404, 9.431, 24.028], [4.156, 3.854, 25.842], [4.055, 0.205, 22.253], [5.906, 9.429, 24.027], [5.764, 1.165, 21.564], [7.705, 0.202, 22.172], [6.01, 10.342, 20.032], [0.654, 1.414, 25.795], [0.676, 5.92, 21.994], [9.145, 6.874, 21.765], [2.405, 2.708, 25.42], [0.649, 0.606, 22.151], [7.653, 9.105, 25.844], [0.652, 9.106, 25.845], [5.135, 7.455, 18.322], [10.091, 3.418, 16.202], [2.615, 6.678, 21.765], [2.404, 7.959, 25.421], [4.155, 9.103, 25.844], [0.655, 3.856, 25.847], [4.147, 4.498, 17.924], [7.655, 1.414, 25.794], [1.238, 5.404, 18.909], [4.154, 1.412, 25.789], [2.405, 4.181, 24.031], [9.404, 1.46, 23.837], [5.905, 7.957, 25.417], [9.404, 7.958, 25.417], [7.642, 5.448, 22.151], [3.486, 5.713, 14.133], [10.452, 7.117, 13.021], [2.781, 1.788, 17.48], [6.397, 7.392, 13.914], [5.617, 5.689, 17.952], [7.168, 6.189, 16.959], [5.666, 0.352, 16.461], [2.351, 2.188, 13.392], [3.848, 9.13, 19.427], [2.489, 3.463, 14.689], [3.126, 8.012, 14.565], [7.974, 9.18, 18.175], [8.554, 3.06, 17.158], [5.307, 1.158, 14.757], [6.801, 5.489, 14.933], [5.037, 5.971, 15.897], [8.989, 2.492, 14.017], [9.116, 0.582, 19.959], [4.98, 2.194, 17.999], [1.237, 5.995, 15.49], [1.806, 4.112, 16.933], [6.18, 5.604, 19.975], [5.413, 9.67, 14.101], [6.806, 3.765, 18.314], [6.347, 8.575, 16.235], [2.148, 3.81, 12.15], [8.646, 5.912, 14.67], [3.031, 0.65, 14.641], [2.488, 9.451, 15.449], [0.632, 9.17, 15.359], [3.225, 9.258, 17.115], [8.608, 8.726, 15.513], [6.929, 1.51, 14.045], [0.121, 2.02, 10.24], [0.972, 2.612, 18.941]]}, "structure_after_r2SCAN": {"cell_angstrom": [10.5, 10.5, 31.0], "elements": "Si Si Si Si O Si O O O O O O O O Si O Si O O O O Si Si O Si O Si Si O Si O Si O O Si O O Si Si O Si O O O Si O Si O O O O O O O O Si O O O Si O O O O O O Si O O O Si O O O O Hf Hf Hf O O Hf O Hf O Hf O O Hf O O Hf Hf O O Hf Hf O O Hf Hf O O O O Hf O O Hf O Hf O O Hf O O O O O O O Hf O O O O Hf Hf O O O O O Hf Hf O O O O O O O O Hf Hf O La O O O Nb O O Nb La O O O Nb Nb Nb O La O La O La O O O La O O O Nb O O O O O O", "tags": "101101010100101010011001100100000010100100011100110111110010110101011110122222222111122111122121111111221112212121212212111211212211122212122222111111111111111111111111111111111111", "positions_angstrom": [[5.716, 8.507, 12.763], [0.029, 0.477, 6.144], [4.054, 1.286, 10.959], [1.262, 1.074, 9.73], [0.359, 4.674, 5.505], [9.117, 2.427, 10.814], [9.82, 3.483, 7.527], [8.349, 1.115, 11.511], [0.684, 6.24, 7.714], [4.371, 8.07, 11.905], [0.181, 1.954, 5.492], [3.672, 9.9, 7.796], [10.3, 7.452, 10.137], [10.15, 7.222, 5.516], [4.438, 3.921, 9.402], [7.643, 7.976, 5.594], [10.334, 6.142, 9.133], [6.54, 6.491, 7.392], [8.519, 3.264, 5.224], [4.586, 10.44, 10.193], [1.555, 8.586, 11.896], [5.299, 6.483, 8.403], [2.772, 0.63, 7.194], [0.387, 1.534, 13.205], [8.206, 9.991, 11.246], [7.267, 3.893, 7.446], [9.726, 9.904, 8.665], [0.995, 1.042, 18.182], [4.418, 3.445, 7.895], [9.18, 8.419, 6.02], [9.658, 9.838, 5.344], [4.358, 3.107, 6.325], [4.987, 6.878, 5.313], [2.139, 1.494, 8.423], [1.948, 4.814, 10.871], [1.559, 10.446, 6.352], [4.447, 2.496, 15.31], [0.732, 6.16, 6.084], [6.57, 6.749, 5.803], [5.298, 8.038, 8.978], [3.713, 6.039, 5.976], [9.44, 8.628, 7.639], [3.912, 6.239, 7.58], [4.751, 2.606, 10.312], [4.172, 9.198, 9.175], [2.554, 6.238, 11.504], [8.556, 4.02, 8.401], [9.779, 0.637, 7.588], [4.144, 1.456, 12.568], [9.499, 9.282, 11.897], [2.232, 6.563, 5.583], [9.228, 3.524, 11.95], [5.379, 5.272, 9.51], [6.854, 9.246, 11.792], [8.228, 3.026, 9.61], [0.01, 8.035, 11.69], [7.074, 5.351, 5.153], [8.817, 5.601, 8.724], [5.378, 4.639, 13.423], [9.993, 3.36, 5.915], [0.542, 5.042, 10.118], [2.381, 1.185, 10.928], [3.708, 4.437, 5.628], [0.625, 10.083, 9.489], [3.584, 1.677, 6.236], [8.036, 1.052, 16.619], [7.146, 3.866, 5.821], [2.932, 4.357, 9.708], [2.927, 8.353, 9.783], [8.424, 9.909, 9.627], [2.879, 7.849, 11.316], [5.812, 2.971, 5.591], [1.138, 3.138, 21.213], [-0.114, 6.464, 25.49], [6.89, 6.464, 25.483], [3.39, -0.155, 24.012], [5.139, 2.51, 25.113], [6.889, -0.153, 24.014], [5.139, 3.98, 23.72], [8.641, 6.509, 23.527], [8.638, 2.51, 25.119], [8.625, 5.631, 19.809], [9.751, 7.005, 14.821], [6.404, 2.36, 20.836], [8.928, 9.555, 16.71], [5.14, 6.508, 23.527], [8.64, 3.981, 23.729], [-0.434, 6.991, 18.942], [6.991, 3.612, 15.481], [3.368, 5.204, 21.872], [7.19, 9.361, 19.816], [6.89, 5.095, 24.01], [6.885, 3.658, 25.54], [8.998, 8.173, 20.269], [-0.111, 5.097, 24.015], [7.067, 3.975, 19.956], [3.597, 1.956, 20.328], [9.773, 7.642, 17.174], [-0.232, 3.87, 20.028], [1.787, 1.295, 21.289], [8.576, 3.443, 18.667], [3.531, 7.617, 21.143], [1.636, 1.261, 23.53], [1.638, 9.233, 23.729], [8.562, 1.235, 21.41], [1.254, 7.58, 19.884], [0.06, 0.028, 17.39], [-0.113, -0.152, 24.016], [5.141, 1.258, 23.53], [5.08, 6.38, 21.374], [1.635, 6.512, 23.532], [1.614, 0.265, 19.493], [3.389, 5.096, 24.011], [8.755, 3.196, 21.154], [3.391, 6.462, 25.486], [6.592, 7.727, 21.083], [8.638, 9.232, 23.724], [3.39, 3.655, 25.538], [3.307, -0.004, 21.945], [5.14, 9.23, 23.723], [5.015, 0.971, 21.258], [6.958, -0.046, 21.872], [5.283, 10.185, 19.69], [-0.112, 1.215, 25.49], [-0.089, 5.693, 21.727], [8.364, 6.696, 21.471], [1.639, 2.509, 25.116], [-0.112, 0.418, 21.843], [6.888, 8.906, 25.54], [-0.114, 8.907, 25.541], [4.576, 7.25, 18.09], [9.552, 3.306, 16.098], [1.851, 6.431, 21.451], [1.638, 7.76, 25.117], [3.39, 8.904, 25.54], [-0.111, 3.658, 25.543], [3.593, 4.36, 17.478], [6.889, 1.215, 25.489], [0.602, 5.261, 18.802], [3.388, 1.213, 25.485], [1.639, 3.982, 23.727], [8.638, 1.261, 23.533], [5.139, 7.758, 25.113], [8.638, 7.759, 25.113], [6.892, 5.241, 21.868], [2.962, 5.526, 14.024], [10.256, 7.001, 12.885], [2.136, 1.669, 17.212], [6.194, 7.257, 13.68], [5.088, 5.501, 17.661], [6.707, 5.97, 16.78], [5.234, 0.194, 16.208], [2.066, 2.056, 13.307], [3.156, 8.912, 19.182], [1.994, 3.304, 14.633], [2.848, 7.889, 14.365], [7.355, 8.99, 17.878], [7.954, 2.866, 16.958], [5.115, 1.027, 14.451], [6.412, 5.394, 14.666], [4.654, 5.964, 15.598], [8.735, 2.633, 13.864], [8.381, 0.392, 19.663], [4.374, 1.942, 17.618], [0.83, 5.87, 15.349], [1.222, 3.999, 16.82], [5.471, 5.332, 19.698], [5.194, 9.556, 13.865], [6.186, 3.518, 18.061], [5.75, 8.387, 16.016], [2.052, 3.808, 12.122], [8.317, 5.636, 14.418], [2.638, 0.459, 14.384], [2.056, 9.293, 15.18], [0.221, 8.973, 15.094], [2.768, 9.176, 16.872], [8.146, 8.522, 15.246], [6.787, 1.374, 13.896], [0.055, 2.021, 10.163], [0.333, 2.412, 18.756]]}, "run_times": ["melt and quench of 2 cells with the learned potential PET-MAD, 64 runs (180 atoms): 2,250 to 5,180 s each on 4 vCPUs (AMD EPYC, Intel Xeon).", "r²SCAN relaxation, 128 runs (180 atoms): 137 to 967 s each on 16 vCPUs (AMD EPYC, Intel Xeon).", "HSE06 single point, 4 runs (180 atoms): 591 to 1,078 s each on 16 vCPUs (AMD EPYC, Intel Xeon)."]}